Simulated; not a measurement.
{"formula": "Mg14FeZn", "space_group": "Amm2", "property": "altermagnetism and spin splitting", "method": {"name": "r²SCAN", "program": "dft", "known_error": "Its classing of a given order agreed with a second analysis for all 137 antiferromagnets in our tests, so it is as sure as the calculated order and structure."}, "notes": ["The remaining notes are on the crystal's structure and ground state.", "r²SCAN puts the magnetic metals Cr, Fe and Co too low in energy beside many of their compounds, so one that has been made can seem unstable, most of all where that element is among its competing phases.", "r²SCAN can give a metal moments that are too large, or that the real one lacks, and can choose the wrong order."], "structure": {"cell": {"a": 9.998, "b": 6.285, "c": 10.695}, "sites": [["Mg", "2a", 0, 0, 0], ["Mg", "2a", 0, 0, 0.4997], ["Mg", "4c", 0.2525, 0, 0.1694], ["Mg", "4c", 0.2532, 0, 0.6676], ["Mg", "4d", 0, 0.2496, 0.7527], ["Mg", "4e", 0.5, 0.2483, 0.7429], ["Mg", "8f", 0.2673, 0.2482, 0.4236], ["Fe", "2b", 0.5, 0, 0.5045], ["Zn", "2b", 0.5, 0, 0.0023]], "relaxed_in": "r²SCAN", "starting_structure": "a calculated one from the Alexandria database"}, "values": {"is_altermagnet": false, "largest_spin_moment_within_a_sphere_μB": 3.11}, "ground_state": {"method": "r²SCAN", "program": "dft", "energy_above_hull_meV_per_atom": 89, "magnetic_order": "antiferromagnetic"}, "notes_on_the_results": {"notes": ["In the calculated order, spins are parallel out to 6.29 Å, and opposed in all of the Fe–Fe pairs at 10.00 Å and in none at 10.70 Å. The real crystal's pattern can be another.", "It isn't an altermagnet, since a translation takes one spin's atoms to the other's, which makes the two spins' bands the same at every k-point. None of the orders that were searched is one."]}}